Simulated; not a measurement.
{"formula": "La2IrGe3", "space_group": "P6/mmm", "property": "optical response and colour of a metal", "method": {"name": "r²SCAN", "program": "dft", "known_error": "In our tests on 21 metals, its reflectance near 633 nm missed the measured one by 4 percentage points in the median, but by 19 to 28 in copper, TiN and AuAl₂, and in an earlier test by 38 in VN."}, "notes": ["The spectrum is that of independent particles, without local fields or spin–orbit coupling. The free electrons' damping isn't calculated, but taken as 0.1 eV. The transitions between bands are smeared by 0.1 eV, and their lifetimes, which would smooth peaks and dips, are left out.", "A reflectance is a flat surface's at normal incidence, and the colour is that of its mirror reflection in daylight. They and ε are means over polarisations. The film is free-standing and has that mean ε, and the sunlight is AM1.5G. The sphere is far smaller than the wavelength, and a value for a range is a mean over photon energy. The dip is the lowest clear local minimum from 390 to 750 nm, and its place is only rough.", "r²SCAN misplaces the f levels of La, so the transitions from or to them are unreliable.", "The lowest plasmon is taken as the first energy at which ε₁ rises through zero with an ε₂ under 2, or under 5 if that zero is sharp. The strongest peak of energy loss can lie far higher. Over 8 eV ε₁ often grazes zero, so the plasmon can be many eV wide, and another zero could have counted. Its energy hasn't been tested against measurement."], "caution": "The crystal's structure or ground state is in some doubt; see the notes after the results.", "structure": {"cell": {"a": 8.548, "c": 4.355}, "sites": [["La", "1a", 0, 0, 0], ["La", "3f", 0.5, 0, 0], ["Ir", "2d", "1/3", "2/3", 0.5], ["Ge", "6m", 0.1688, 0.3376, 0.5]], "relaxed_in": "r²SCAN", "starting_structure": "a guess, made by putting other elements into another crystal's structure, and relaxing or resizing it with learned potentials"}, "values": {"unscreened_plasma_energy_of_free_electrons_eV": 2.95, "least_unscreened_plasma_energy_over_polarisations_eV": 2.86, "polarisation_of_plasmon_and_onset": "none, as they are those of the mean ε", "lowest_plasmon_eV": 13.93, "interband_onset_eV": null, "reflectance_percent": {"450 nm": 43, "550 nm": 48, "633 nm": 49, "650 nm": 49}, "permittivity_at_633_nm": {"ε1": 3.3, "ε2": 20}, "dip_in_reflectance": {"wavelength_nm": 420, "reflectance_percent": 41}, "interband_ε2": {"0.5 eV": 31, "0.75 eV": 34, "1 eV": 20, "1.25 eV": 17, "1.5 eV": 25, "2 eV": 20, "3 eV": 12, "5 eV": 9.6}, "colour_CIELAB": {"L*": 75, "a*": 1, "b*": 6, "C*": 6}, "sunlight_absorbed_by_an_opaque_piece_percent": 50, "daylight_through_a_10_nm_film_percent": 28, "width_of_hyperbolic_range_eV": 0.0, "absorption_of_a_small_sphere_in_water_um2_per_um3": {"400 to 700 nm": 15, "700 to 1350 nm": 5.6}, "mean_interband_ε2_from_800_to_2500_nm": 25}, "ground_state": {"method": "r²SCAN", "program": "dft", "energy_above_hull_meV_per_atom": 0, "magnetic_order": "none"}, "notes_on_the_results": {"notes": ["The free electrons' plasma energy is 2.95 eV (2.9 across c and 3.1 along c). The mean ε₁ first rises through zero at 0.56 eV, but with an ε₂ of 38 that is too damped to count as a plasmon. The lowest zero that is sharp, or has little loss, is the plasmon at 13.93 eV.", "Up to 8 eV, the mean ε₂ of the transitions between bands has a local peak of 26 at 1.6 eV. It is already over 1 at 0.3 eV, the lowest energy that is looked at, so no onset is given. A clear window, in which it stays under 1 just above the plasmon, is looked for only where the plasmon lies under 5 eV.", "At 633 nm, by axis, ε is 2.5 + 25i across c and 5.0 + 9.8i along c. Depending on the polarisation, it reflects 56% across c and 36% along c, a contrast of 20 points.", "The absorption of a small sphere of it in water has no strong, clear peak between 0.5 and 5 eV, but rises to 49 μm² per μm³ by 5 eV. The sphere's plasmon needs ε₁ near −3.5 and a small ε₂.", "From 4.34 eV to 5.64 eV, ε₁ is negative for one polarisation and positive for another, and that is the widest of several such stretches. But to count as hyperbolic it has to be larger in size than ε₂ in both, and no such range is 0.05 eV wide. Within that stretch it comes nearest at 5.14 eV, where ε is −2.9 + 8.9i across c and 3.1 + 9.7i along c.", "The remaining notes are on the crystal's structure and ground state.", "Learned potentials relaxed some other structures of this formula and put them higher, and DFT didn't calculate them, so one may still be lower."]}, "run_times": {"this_property": ["r²SCAN single point with independent-particle optics (12 atoms, 250 k-points, 219 bands, k·p interpolation between the k-points): 2.8 min on 4 vCPUs (AMD EPYC)."]}}